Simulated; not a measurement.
{"formula": "Ti2Cr2AlC3", "space_group": "P6_3/mmc", "property": "electric field gradients and quadrupole couplings", "method": {"name": "r²SCAN", "program": "dft", "known_error": "In our tests on 74 crystals, none a known magnet or with a U, 83 quadrupole couplings lay typically 10% from the measured ones, but small ones can be far off, and in four salts with nearly degenerate d orbitals Fe's Mössbauer splittings were mostly 1.6 to 3 times too large."}, "notes": ["The gradients are for atoms at rest. Vzz is the tensor's principal value of largest size. A coupling is the size of eQVzz/h, for the isotope's tabulated quadrupole moment Q (Stone, IAEA, INDC(NDS)-0833, 2021). A site's number counts its element's sites in the structure's order.", "The remaining notes are on the crystal's structure and ground state.", "r²SCAN can give a metal moments that are too large, or that the real one lacks, and can choose the wrong order."], "caution": "Some of these results are doubtful; see the notes after them.", "values": {"sites": {"Ti": {"Vzz_1e21_V_per_m2": 0.61, "asymmetry": 0.18, "isotope": "49Ti", "quadrupole_coupling_size_MHz": 3.65, "highest_NQR_line_MHz": 0.78}, "Cr": {"Vzz_1e21_V_per_m2": -1.44, "asymmetry": 0.35, "isotope": "53Cr", "quadrupole_coupling_size_MHz": 5.22, "highest_NQR_line_MHz": 2.66}, "Al": {"Vzz_1e21_V_per_m2": -4.14, "asymmetry": 0.0, "Vzz_axis": "along c", "isotope": "27Al", "quadrupole_coupling_size_MHz": 14.7, "highest_NQR_line_MHz": 4.41}, "C1": {"Vzz_1e21_V_per_m2": 0.15, "asymmetry": 0.41}, "C2": {"Vzz_1e21_V_per_m2": -0.27, "asymmetry": 0.87}}}, "structure": {"cell": {"a": 2.987, "c": 22.782}, "sites": [["Ti", "4f", "1/3", "2/3", 0.0544], ["Cr", "4e", 0, 0, 0.1567], ["Al", "2c", "1/3", "2/3", 0.25], ["C", "2a", 0, 0, 0], ["C", "4f", "1/3", "2/3", 0.6135]], "relaxed_in": "r²SCAN", "starting_structure": "a calculated one, made by putting other elements into a structure from the Materials Project or the Crystallography Open Database and relaxing it with the learned potential PET-OMat"}, "ground_state": {"method": "r²SCAN", "program": "dft", "energy_above_hull_meV_per_atom": 0, "magnetic_order": "antiferromagnetic"}, "notes_on_the_results": {"notes": ["By Löwdin's projections, Al's p orbital along the axis of Vzz holds 0.98 electrons, and the two across it 0.66 each on average. These counts move charge from anions to cations, so they compare only between sites with like neighbours, and to about 0.03 electron. In our tests such counts followed large changes of a gradient, but not always those of about 10%.", "At Ti, Cr, C1 and C2, a coarser mesh of k-points may change the gradient by up to a quarter, or by 0.04 × 10²¹ V/m² where it is small.", "The gradients are those of the magnetic state, whose order, uneven filling of the orbitals or slight distortion can give a site a gradient or an asymmetry that the structure's symmetry forbids. Where it makes a site's atoms differ, the largest is given. Vzz runs from +0.40 to +0.61 at Ti, from −1.44 to +0.85 at Cr and from −0.27 to +0.18 at C2. An NQR line leaves out the hyperfine field of that order, which would split it.", "Where the asymmetry is near 1, Vzz's sign and axis say little.", "The remaining notes are on the crystal's structure and ground state.", "A non-collinear magnetic order, of which none was calculated, is likely to be lower.", "In its magnetic order, a distortion shifts atoms by up to 0.04 Å, which is averaged out in the structure that is given."]}, "run_times": {"this_property": ["r²SCAN single point with electric field gradients, 2 runs (64 atoms, spin-polarised): 6.7 min (72 k-points) and 8.7 min (180 k-points) on 16 vCPUs (AMD EPYC).", "r²SCAN single point (64 atoms, 144 k-points, spin-polarised): 11 min on 16 vCPUs (AMD EPYC).", "Together these used 6.9 vCPU-hours."]}}